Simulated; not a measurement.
{"formula": "CaMgCdF6", "space_group": "P4_2nm", "property": "Bader charges", "method": {"name": "r²SCAN, with Bader's analysis of the density", "program": "our DFT code", "known_error": "In our tests on over 100 crystals, our DFT code's and VASP's mean charges of an element differed by 0.01 e in the median, and by about 0.3 e at most, in perchlorates, where our DFT code's match a calculation with all the electrons."}, "notes": ["A Bader charge is not an oxidation state: in a salt it's usually smaller, and in an alloy it also counts how the atoms share the space.", "Our own script averages the atoms' charges, and gives any maximum of the density on a bond between two like atoms of a non-metal or metalloid to those atoms.", "The remaining notes are on the crystal's structure and ground state.", "The gap of a halide in r²SCAN is typically 25 to 35% too narrow, by our tests."], "values": {"mean_charges_e": {"Ca": 1.69, "Mg": 1.8, "Cd": 1.51, "F": -0.83}, "mean_basin_volumes_Å3": {"Ca": 11.8, "Mg": 4.6, "Cd": 14.6, "F": 15.6}}, "structure": {"cell": {"a": 4.977, "c": 10.057}, "sites": [["Ca", "2a", 0, 0, 0], ["Mg", "2a", 0, 0, 0.3342], ["Cd", "2a", 0, 0, 0.6686], ["F", "4c", 0.1845, 0.1845, 0.4859], ["F", "4c", 0.1867, 0.1867, 0.1834], ["F", "4c", 0.2157, 0.2157, 0.8334]], "relaxed_in": "r²SCAN", "starting_structure": "a calculated one from the Alexandria database"}, "ground_state": {"method": "r²SCAN", "program": "our DFT code", "energy_above_hull_meV_per_atom": 56, "magnetic_order": "none"}, "run_times": {"this_property": ["Our DFT code, r²SCAN single point with Bader charges (18 atoms, 144 k-points): 30 s on 4 vCPUs (Intel Xeon)."]}}